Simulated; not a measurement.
{"formula": "PaSiBr", "space_group": "R-3m", "property": "magnetic ground state among collinear orders", "method": {"name": "r²SCAN+rVV10", "program": "dft", "known_error": "On compounds of Ce, Yb and the actinides in our tests, it told rightly whether a magnet has a net moment or is an antiferromagnet in 29 of 41, and gave moments to 30 of 43 that have no magnetic order. Its competing phases and elements may have used any of our builds. Put on one zero, their energies agreed within 0.13 meV per atom in nine of ten, but about one magnetic run in fifty ended in another state."}, "notes": ["The moments are spins alone, and a site's is that within a sphere whose radius is about 0.4 of its atom's shortest bond.", "The values with spin–orbit coupling rest on a further run, with no atom moved and the spins started along c. All the others leave it out.", "The polarisation is averaged over about 0.1 eV.", "Few compounds of Pa have been made, so a missing competing phase is likelier than usual.", "A partly filled 5f shell has several states in r²SCAN, and a calculation can end in one that is up to 0.1 eV per atom above the lowest, with another gap and another ranking of the magnetic orders. In our tests, r²SCAN's volumes for metals with moments on uranium, plutonium or americium ran from 6% too small to 15% too large.", "DFT can miss strong correlation in the 5f bands of protactinium, so the real states at the Fermi level may be quite different.", "Without a U, r²SCAN+rVV10 can turn an insulating oxide or halide with moments into a metal.", "r²SCAN+rVV10 can give a metal moments that are too large, or that the real one lacks, and can choose the wrong order."], "caution": "Some of these results are doubtful; see the notes after them.", "structure": {"cell": {"a": 4.024, "c": 32.015}, "sites": [["Pa", "6c", 0, 0, 0.0562], ["Si", "6c", 0, 0, 0.3338], ["Br", "6c", 0, 0, 0.2151]], "relaxed_in": "r²SCAN+rVV10", "starting_structure": "a calculated one from the Open Quantum Materials Database"}, "values": {"magnetic_order": "ferromagnetic", "kind_of_order_is_decided_in_this_method": false, "net_moment_μB_per_formula_unit": 1.07, "magnetisation_T": 0.17, "site_moments_μB": {"Pa": 0.82}, "spin_polarisation_at_fermi_level_percent": 30, "with_spin_orbit": {"sizes_of_spin_moments_μB": {"Pa": 0.68}, "net_spin_moment_μB_per_formula_unit": 0.9}, "without_it_on_the_same_k_points": {"sizes_of_spin_moments_μB": {"Pa": 0.8}, "net_spin_moment_μB_per_formula_unit": 1.04}, "list_of_orders": [{"order": "spins opposed in none of the Pa–Pa pairs at 3.59 Å, none at 4.03 Å and all at 7.45 Å", "energy_meV_per_magnetic_atom": 0.0}, {"order": "parallel spins", "energy_meV_per_magnetic_atom": 0}, {"order": "spins opposed in all of the Pa–Pa pairs at 3.59 Å, none at 4.03 Å and all at 7.45 Å", "energy_meV_per_magnetic_atom": 19.6}, {"order": "spins opposed in all of the Pa–Pa pairs at 3.59 Å, none at 4.03 Å and none at 7.45 Å", "energy_meV_per_magnetic_atom": 19.6}]}, "ground_state": {"method": "r²SCAN+rVV10", "program": "dft", "energy_above_hull_meV_per_atom": 8}, "notes_on_the_results": {"notes": ["By their coarse meshes of k-points, the list's energies can be several meV off.", "The moments on protactinium are the spins alone, without the orbital moment, which opposes the spin and is usually as large or larger. The real moments on protactinium, and their order, may be quite different, and in many such metals they vanish.", "The magnetic order is undecided, since the lowest states are too close to rank with confidence. One of them has opposed spins and no net moment, and the values are for another.", "This is the lowest state found from 11 collinear starts. The list's distances and energies, per Pa, are from rougher runs with fewer k-points, on the structure relaxed from parallel spins. With the two compared states relaxed and with the full k-points, the best other state lies within 0.1 meV per Pa of it. The list leaves out further states, from +27 up.", "Spin–orbit coupling takes the ground state's density of states at the Fermi level from 0.49 to 0.88 per eV per atom. So large a change may come from a sharp peak, and is then unreliable."]}}